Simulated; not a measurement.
{"formula": "CaCo", "space_group": "R-3m", "property": "plasma frequency and Fermi velocity", "method": {"name": "r²SCAN+rVV10", "program": "The DFT code and BoltzTraP2 26.3.1", "known_error": "In our tests on 28 metals, its plasma frequencies missed the measured ones by 13% in the median and were mostly too high, most of all in the magnets Fe and FeSn, at 1.7 and 2.6 times the measured."}, "notes": ["BoltzTraP2 interpolated the bands from 12604 irreducible k-points. The sums over the Fermi surface are at 300 K, without spin–orbit coupling. The plasma frequency is Drude's, unscreened. All electrons are taken to have one mean free path λ, which isn't calculated. Correlations that make electrons heavier are left out.", "These are the figures of the magnetic order that is given, and can change much with that order.", "The remaining notes are on the crystal's structure and ground state.", "r²SCAN puts the magnetic metals Cr, Fe and Co too low in energy beside many of their compounds, so one that has been made can seem unstable, most of all where that element is among its competing phases.", "r²SCAN+rVV10 can give a metal moments that are too large, or that the real one lacks, and can choose the wrong order."], "caution": "The crystal's structure or ground state is in some doubt; see the notes after the results.", "values": {"plasma_frequency_eV": 2.76, "rms_fermi_velocity_1e5_m_per_s": 3.76, "resistivity_times_mean_free_path_1e-16_ohm_m2": 27.7, "lowest_plasma_frequency_eV": 0.37, "highest_plasma_frequency_eV": 3.37, "resistivity_times_mean_free_path_along_best_axis_1e-16_ohm_m2": 18.6, "resistivity_times_mean_free_path_along_worst_axis_1e-16_ohm_m2": null}, "structure": {"cell": {"a": 3.866, "c": 22.974}, "sites": [["Ca", "6c", 0, 0, 0.0879], ["Co", "6c", 0, 0, 0.333]], "relaxed_in": "r²SCAN+rVV10", "starting_structure": "a calculated one from the Alexandria database"}, "ground_state": {"method": "r²SCAN+rVV10", "program": "dft", "energy_above_hull_meV_per_atom": 114, "magnetic_order": "antiferromagnetic"}, "notes_on_the_results": {"notes": ["The plasma frequency is 3.37 eV in the ab plane and 0.37 along c, with a root mean square of 2.76. On their own k-mesh, these sums have 0.51 states per eV and atom at the Fermi level.", "The resistivity times λ is 18.6 × 10⁻¹⁶ Ω m² in the ab plane and 1100 along c, with a harmonic mean of 27.7. A product of over 999 isn't given as a value, since it is only rough, and the k-mesh's noise can make it far too low.", "The remaining notes are on the crystal's structure and ground state.", "Against the structure on which the magnetic orders were first compared, the lowest one's relaxation strains the crystal by up to 2.9%."]}, "run_times": {"this_property": ["r²SCAN+rVV10 single point with band energies, 37 runs (8 atoms, 1,323 k-points, spin-polarised): from 19 s (bands at 40 k-points) to 72 s (bands at 750 k-points) on 16 vCPUs, summing to 27 min.", "BoltzTraP2, band interpolation and Boltzmann transport, 5 runs (8 atoms, 10 bands): from 4 s (40 irreducible k-points) to 35 s (2,041 irreducible k-points) on 4 vCPUs (AMD EPYC), summing to 64 s.", "BoltzTraP2, band interpolation and Boltzmann transport, 2 runs (8 atoms, 10 bands): 2.8 min (6,000 irreducible k-points) and 14 min (12,604 irreducible k-points) on 32 vCPUs.", "Together these used 16 vCPU-hours."]}}